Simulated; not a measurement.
{"formula": "Ba3AlF9", "space_group": "Pnma", "property": "point defect", "of": {"defect": "interstitial F"}, "method": {"name": "HSE06 supercell at one k-point, with the atoms held where r²SCAN left them after a search in PBEsol, and corrected for its size", "program": "VASP 6.6.1, with our DFT code for the band gap and the permittivities, and pydefect 0.10.1 for the correction"}, "notes": ["Charges from +1 to −1 were calculated, in a supercell of 104 atoms whose images lie 11.1 Å apart. There, at one mean-value k-point, away from Γ, VASP relaxed eleven defect structures with PBEsol, and then, with r²SCAN, the best at each charge that the defect held. A relaxation stops, often at its first step in the second functional, once it is predicted to gain under 4 meV more in the first or 8 meV in the second, and that gain is counted. One that runs out of steps may have up to 50 meV left. The size correction (after Kumagai and Oba) uses a static permittivity of 8 to 55 by axis.", "Each charge's spin was chosen at a k-point that splits degenerate levels, and in PBEsol unless another came close there, so a higher one may be the true one. Only its likeliest places were calculated, so a lower one may have been missed. Only the nearest neighbours are listed, so longer bonds may be left out.", "The remaining notes are on the crystal's structure and ground state.", "The gap of a halide in r²SCAN is typically 25 to 35% too narrow, by our tests."], "caution": "Some of these results are doubtful; see the notes after them.", "structure": {"cell": {"a": 10.072, "b": 5.543, "c": 14.835}, "sites": [["Ba", "4c", 0.053, 0.25, 0.1015], ["Ba", "4c", 0.1699, 0.25, 0.5429], ["Ba", "4c", 0.2653, 0.25, 0.8202], ["Al", "4c", 0.4788, 0.25, 0.1682], ["F", "4c", 0.1381, 0.25, 0.275], ["F", "4c", 0.3281, 0.25, 0.1011], ["F", "4c", 0.3601, 0.25, 0.6523], ["F", "8d", 0.0458, 0.0179, 0.4071], ["F", "8d", 0.0812, 0.5192, 0.7413], ["F", "8d", 0.1491, 0.0032, 0.9567]], "relaxed_in": "r²SCAN", "starting_structure": "a measured one from the Crystallography Open Database"}, "values": {"host_band_gap_eV": 8.95, "stable_charges": [1, 0, -1], "transition_levels": [{"charges": "+1/0", "above_valence_band_eV": 0.53, "below_conduction_band_eV": 8.42}, {"charges": "0/-1", "above_valence_band_eV": 2.14, "below_conduction_band_eV": 6.81}]}, "ground_state": {"method": "r²SCAN", "program": "our DFT code", "energy_above_hull_meV_per_atom": 8, "magnetic_order": "none"}, "notes_on_the_results": {"notes": ["VASP then ran HSE06 on three of the defect's structures and on the perfect cell, with the atoms held. Those are the states that were stable in r²SCAN or might become so, and the hybrid hasn't tested any other charge. The valence-band top is the perfect cell's highest level, moved by r²SCAN's step from its k-point to the true top, and the gap of 8.9 eV is HSE06's by our DFT code.", "As the Fermi level rises through the gap, the defect's charge goes from +1 to 0, then −1. (+1/0) lies 0.53 eV above the valence-band top and 8.42 eV below the conduction-band bottom. (0/−1) lies 2.14 eV above the valence-band top and 6.81 eV below the conduction-band bottom.", "Counting from the valence-band top, the study from r²SCAN's energies, in the same gap, has (+1/0) at 0.80 eV; (0/−1) at 2.23 eV.", "At a charge of −1, it has 7 F at 2.52 to 2.95 Å and 4 Ba at 2.64 to 2.91 Å. At a charge of 0, with one unpaired electron and 93% of the atoms' spin on two F, it has 2 F at 1.96 to 2.38 Å, and one F atom has moved 0.8 Å away from it. At a charge of +1, it has 2 F at 1.69 to 1.75 Å.", "In the study in r²SCAN, the last hole at a charge of +1 is bound hardly more deeply, if at all, than one that traps itself in the perfect crystal, which gains 1.40 eV with its self-interaction avoided. So it may belong or pass to the host, and that charge may not be stable. HSE06 often makes so wide a gap too narrow, by a few tenths of an eV or, in the widest, by over 2 eV, so levels may lie further from one edge or both than is given, and one just inside the true gap may be missed."], "on_the_method": {"known_error": "This sort of defect wasn't checked systematically, but donors' levels deeper than 0.1 eV were 0.3 eV from measured ones on average, and anion vacancies' 0.5 eV."}}, "run_times": {"this_property": ["Our DFT code, r²SCAN single point (52 atoms, 12 k-points): 26 s on 4 vCPUs (AMD EPYC).", "Our DFT code, HSE06 single point (52 atoms, 8 k-points): 2.5 min on 32 vCPUs (AMD EPYC).", "Our DFT code, r²SCAN single point with band energies (52 atoms, 30 k-points, bands at 4 k-points): 21 s on 16 vCPUs (AMD EPYC).", "Our DFT code, r²SCAN DFPT Γ-point phonons, permittivity and Born charges with their ground state (52 atoms, 12 k-points, further k-points of its own for the field's response): 3.6 min on 16 vCPUs (AMD EPYC).", "pydefect, finite-size charge corrections, 13 runs: 2 to 4 s each on 4 vCPUs (AMD EPYC), summing to 43 s.", "Its runs, timed or not, include those on the perfect crystal, and the semilocal search for the defect's structures."]}}